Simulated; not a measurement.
{"formula": "BiCu3S3", "space_group": "P2_12_12_1", "property": "piezoelectric response", "method": {"name": "r²SCAN, from the Berry phases and stresses of strained cells, the Born charges and the vibrations at Γ, at 0 K", "program": "dft", "known_error": "In our tests of r²SCAN on three crystals like wurtzite, d₃₃ was 2 to 20% from the measured one, and a soft crystal's coefficients, or those whose electrons' and atoms' parts largely cancel, can be much further off."}, "notes": ["The coefficients are the independent ones of one domain, in Voigt's notation, with x along a and y in the plane of a and b. e is for a held strain, and d for a free crystal. Both change sign in the inverted crystal.", "The values leave out spin–orbit coupling.", "The remaining notes are on the crystal's structure and ground state.", "r²SCAN puts Cu's and Ag's filled d levels too high, so such a compound's gap is typically 0.6 to 1.1 eV too narrow, and can close.", "With spin–orbit coupling a gap in r²SCAN is usually too narrow, so it needn't be nearer the real one than the gap without."], "caution": "The crystal's structure or ground state is in some doubt; see the notes after the results.", "structure": {"cell": {"a": 6.659, "b": 7.73, "c": 10.46}, "sites": [["Bi", "4a", 0.1232, 0.1961, 0.263], ["Cu", "4a", 0.0256, 0.5599, 0.5417], ["Cu", "4a", 0.0645, 0.1734, 0.5962], ["Cu", "4a", 0.1282, 0.3637, 0.9145], ["S", "4a", 0.0932, 0.8088, 0.4271], ["S", "4a", 0.1019, 0.8271, 0.0585], ["S", "4a", 0.118, 0.5514, 0.7491]], "relaxed_in": "r²SCAN", "starting_structure": "a measured one from the Crystallography Open Database"}, "values": {"largest_longitudinal_e_C_per_m2": 0.21, "largest_longitudinal_d_pC_per_N": 6.2, "largest_shear_d_pC_per_N": 17.6, "size_of_hydrostatic_d_pC_per_N": 0.0, "largest_longitudinal_g_mV_m_per_N": 49.1, "largest_thickness_coupling_k2_percent": 0.5, "largest_shear_thickness_coupling_k2_percent": 2.2, "largest_clamped_film_e31f_C_per_m2": 0.23, "largest_harvesting_figure_GPa": 0.46, "e_C_per_m2": {"e14": 0.23, "e25": 0.11, "e36": 0.21}, "d_pC_per_N": {"d14": 9.8, "d25": 4.6, "d36": 17.6}, "elastic_constants_GPa": {"C11": 60.2, "C12": 34.9, "C13": 39.6, "C22": 39.0, "C23": 43.4, "C33": 95.9, "C44": 23.4, "C55": 23.8, "C66": 12.1}}, "ground_state": {"method": "r²SCAN", "program": "dft", "energy_above_hull_meV_per_atom": 12, "magnetic_order": "none"}, "notes_on_the_results": {"notes": ["The longitudinal e is largest in size along (x, y, z) = (0.58, 0.58, 0.58), at +0.21 C/m². Of that, +0.05 comes from the electrons with the atoms held, and +0.16 from the atoms' shifts, to which the vibration at 225 cm⁻¹ (78% S and 21% Cu, by kinetic energy) gives +0.09.", "A plate's most nearly longitudinal thickness vibration has a coupling k² of up to 0.5%, with the plate's normal along (x, y, z) = (0.61, 0.65, 0.46). Along it, the static permittivity with the cell held is 13.6, and the stiffness against stretching is 67 GPa. A shear thickness vibration's k² is up to 2.2%, with the normal along (x, y, z) = (0.78, 0.00, 0.63). Its motion is along (x, y, z) = (0.00, 1.00, 0.00), with an e of 0.22 C/m² in size and a stiffness at zero field of 16.5 GPa. The static permittivity along that normal is 14.1.", "In a film that its substrate holds in the plane, the transverse coefficient e₃₁,f, which is the charge on its faces for a stretch in the plane, is up to 0.23 C/m² in size, with the film's normal along (x, y, z) = (0.69, 0.60, 0.41). With that normal, e₃₁,f is −0.23 C/m² for a stretch along (x, y, z) = (−0.01, −0.56, 0.83), against −0.14 for one across that. Of the −0.23, −0.04 comes from the electrons with the atoms held, and −0.19 from the atoms' shifts, to which the vibration at 225 cm⁻¹ (78% S and 21% Cu, by kinetic energy) gives −0.17. The harvesting figure e₃₁,f²/ε is up to 0.46 GPa, with the normal along a, where the film's relative permittivity is 12.9.", "In size, the largest longitudinal d is 6.2 pC/N, along (x, y, z) = (0.58, 0.58, 0.58). The largest voltage coefficient g of a plate with electrodes on its faces, which is d over the free crystal's permittivity, both along its normal, is 49.1 mV m/N, along (x, y, z) = (0.59, 0.59, 0.55). The largest shear coefficient of any cut is 17.6 pC/N in size, with the field along c, and the shear in the plane normal to the field. The crystal isn't polar, so an equal pressure on all sides gives no polarisation.", "The remaining notes are on the crystal's structure and ground state.", "The ground state's band edges weren't searched for again with spin–orbit coupling, so its gap with that may be too wide."]}, "run_times": {"this_property": ["r²SCAN DFPT Γ-point phonons, permittivity and Born charges with their ground state (28 atoms, 54 k-points, further k-points of its own for the field's response): 6.0 min on 16 vCPUs (AMD EPYC).", "r²SCAN single point with Berry-phase polarisation, 7 runs (28 atoms, 100 k-points): 2.0 to 3.7 min each on 16 vCPUs, summing to 21 min.", "Together these used 7.3 vCPU-hours."]}}